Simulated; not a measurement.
{"material": "amorphous SiO₂/largely crystalline HfO₂ with an oxide layer of 75% Al and 25% Zr", "family": "dipole layers between amorphous silica and largely crystalline hafnia", "design": {"dopant": "Al", "codopant": "Zr", "share": 25}, "added_cations_1e14_per_cm2": {"Al": 5.44, "Zr": 1.81}, "method": "Learned potentials made this structure. NEP89 quenched the two films, and PET-MAD relaxed them, and then, with every mass set to 25 u, melted the middle of the stack at 5000 K, held it at 3200 K for 4.5 ps, cooled it to 1400 K in 9 ps and then to 100 K, and relaxed it. r²SCAN at 500 eV (PAW, Γ point, dipole correction) then relaxed it for up to 12 steps, towards 0.12 eV/Å. Atoms tagged 0 stayed where the potentials put them, and those tagged 2 moved as one body. The undoped stacks' and crystalline oxides' values were calculated beforehand in the DFT code, with the same PAW files. A threshold shift is the vacuum step of a blank, which is the same stack with a layer of HfO₂, less this stack's.", "check_against_measurements": "This method missed its check: for six elements, differences between mean shifts were 0.32 V off, where 0.25 was allowed and predicting no change gives 0.44. That supports a large change's direction, and not its size. The other quantities are unchecked. Measured with Al alone, in other stacks: +40 mV for each 10¹⁴/cm² (Suarez-Segovia et al., IEEE Electron Device Letters), and +0.12 V for 0.56 nm of its oxide (Zheng et al., IEEE Transactions on Electron Devices, 2022). No measured shift was compared for Zr.", "limits": "There is no silicon channel, gate metal or fixed charge, and the layer was put at the interface by hand. The potentials have no explicit long-range electrostatics. PET-MAD's energies favour large dipoles more than r²SCAN's do, so it probably exaggerates differences between layers. The slab's free faces can set its gap. The melt's height is fixed by an assumed volume for each oxide, which the added thickness mostly repeats.", "note": "This is one small glass. Its step scatters from glass to glass by 0.6 to 1.2 V, depending on the layer, so only the mean of many is a prediction. A state's shares are as the DFT code divides it among the atoms, and another division would give other shares.", "zero_of_the_shifts": "The blank only adds HfO₂ to HfO₂, which should shift nothing, yet its vacuum step lies 0.26 ± 0.05 V from that of the stack with no layer, for an unknown cause. So the zero of these shifts is unsure by about that much, and those from the blank were mostly more negative than the measured ones.", "threshold_shift_of_all_cells_V": {"mean": 0.137, "standard_error": 0.077, "cells": 126, "mean_from_the_stack_with_no_layer": 0.397}, "r2SCAN": {"vacuum_step_hafnia_less_silica_eV": -2.529, "slab_gap_eV": 3.613, "highest_filled_state_shares": {"O": 0.95, "Si": 0.02, "Hf": 0.01, "Al": 0.01, "Zr": 0.0}, "lowest_empty_state_shares": {"O": 0.42, "Si": 0.0, "Hf": 0.58, "Al": 0.0, "Zr": 0.0}, "threshold_shift_V": 0.689, "largest_force_left_eV_per_angstrom": 0.082, "dopants": {"Al": {"effective_coordination_number": 3.94, "oxygen_bond_angstrom": 1.769, "share_of_its_oxygens_on_Si": 0.33, "share_of_its_oxygens_on_Hf": 0.67}, "Zr": {"effective_coordination_number": 4.78, "oxygen_bond_angstrom": 2.058, "share_of_its_oxygens_on_Si": 0.6, "share_of_its_oxygens_on_Hf": 0.4}}, "Si_O_Si_bridges": 41, "oxygens_on_one_Si": 14, "O_O_bonds": 0}, "structure_from_the_learned_potentials": {"cell_angstrom": [10.5, 10.5, 29.0], "elements": "O Si O Si O O Si Si O Si O Si O O O O Si O O O O Si Si O O O Si O O O O O Si O O O O Si O O O O Si O O Si Si Si O O O Si O O Si O O O O O O Si Si O O O O O Si Si Si Si O Hf O O Hf O O O Hf Hf O O O Hf O Hf O Hf O O Hf O O O O Hf O O O O O Hf Hf O O Hf Hf O O Hf Hf O Hf O O Hf O O O O O O O O Hf O Hf O Hf O O O O O O Hf O O O Hf Hf Hf O O Al Zr O Zr O O O O Al O O Al Al O Al O Al O O", "tags": "001110000111110001010111100110010101011101101011111100110110000000000011112222222112121111212222121111112121222222222121111222211122121211112111111111111111111111111", "positions_angstrom": [[10.264, 2.8, 5.487], [2.263, 7.018, 7.032], [2.787, 8.538, 15.315], [7.141, 1.478, 12.208], [3.578, 7.402, 11.187], [3.798, 2.827, 8.276], [10.419, 5.594, 7.527], [8.931, 3.667, 5.996], [3.517, 6.931, 6.028], [2.748, 4.225, 16.336], [4.158, 1.089, 10.038], [3.732, 2.647, 9.876], [8.135, 4.351, 11.43], [1.614, 1.546, 12.934], [2.628, 7.058, 8.612], [5.298, 7.05, 7.852], [6.586, 6.3, 8.445], [0.722, 9.622, 13.492], [7.691, 7.498, 8.51], [8.775, 6.766, 10.734], [1.378, 5.684, 6.848], [1.524, 0.041, 12.414], [4.192, 8.784, 11.84], [9.211, 2.466, 9.961], [0.688, 0.139, 11.027], [4.754, 1.205, 6.335], [3.985, 2.627, 6.672], [6.686, 1.086, 10.653], [2.211, 2.985, 10.331], [5.816, 10.239, 8.306], [1.142, 0.468, 6.117], [5.219, 9.352, 10.716], [9.658, 3.0, 8.557], [3.652, 9.663, 20.122], [2.437, 2.69, 6.124], [2.687, 5.856, 16.062], [10.167, 6.987, 8.304], [7.537, 5.801, 11.159], [1.692, 5.599, 10.499], [5.114, 8.594, 13.196], [7.506, 3.908, 5.21], [1.196, 8.166, 10.5], [5.524, 0.212, 9.894], [3.308, 9.922, 7.427], [0.175, 3.829, 11.769], [5.055, 7.336, 6.265], [0.469, 9.498, 9.94], [9.049, 7.581, 9.348], [6.457, 5.746, 9.946], [8.674, 2.029, 12.345], [9.411, 9.099, 9.725], [3.486, 7.037, 15.327], [1.452, 8.335, 6.524], [1.031, 9.946, 8.524], [2.314, 7.044, 10.202], [6.68, 6.204, 12.472], [5.306, 8.948, 6.042], [2.682, 4.427, 12.528], [4.138, 6.364, 13.996], [5.923, 6.235, 5.4], [10.247, 4.506, 8.709], [1.723, 9.815, 7.102], [6.281, 4.722, 5.971], [6.855, 5.044, 7.46], [4.933, 3.802, 6.043], [8.547, 2.899, 7.379], [9.44, 5.187, 6.306], [0.447, 2.175, 7.972], [0.943, 2.064, 6.403], [4.836, 10.209, 7.0], [1.68, 4.185, 11.295], [9.252, 3.19, 11.412], [4.198, 3.427, 16.336], [9.528, 6.146, 19.583], [0.548, 6.252, 23.727], [0.543, 8.694, 23.789], [9.298, 2.306, 23.366], [2.294, 6.301, 21.768], [4.043, 6.251, 23.725], [2.295, 1.054, 21.784], [2.294, 7.547, 23.357], [2.328, 7.918, 20.12], [6.211, 4.868, 17.925], [9.294, 9.026, 21.975], [10.11, 8.344, 16.346], [5.797, 2.306, 23.366], [3.856, 1.977, 19.393], [5.715, 5.887, 19.509], [9.755, 0.541, 15.778], [2.497, 0.4, 19.037], [5.791, 6.305, 21.768], [4.861, 7.436, 16.203], [0.547, 4.889, 22.25], [2.295, 3.772, 21.969], [7.546, 8.694, 23.79], [0.545, 3.451, 23.785], [7.033, 10.239, 20.076], [9.295, 7.55, 23.359], [3.951, 2.686, 13.861], [9.016, 2.964, 17.897], [6.102, 7.797, 18.714], [1.379, 10.023, 17.547], [8.801, 8.065, 19.445], [9.508, 2.317, 19.723], [4.045, 10.141, 22.266], [0.989, 9.717, 20.046], [9.298, 6.302, 21.772], [8.355, 1.241, 16.985], [7.546, 10.142, 22.269], [5.796, 3.777, 21.971], [7.546, 1.009, 23.743], [2.296, 2.304, 23.367], [0.545, 10.141, 22.267], [9.299, 3.772, 21.967], [7.548, 4.888, 22.248], [0.548, 1.007, 23.743], [4.043, 8.692, 23.787], [10.219, 9.168, 18.352], [4.046, 1.006, 23.742], [3.706, 7.167, 18.935], [0.719, 7.362, 19.122], [1.139, 1.984, 19.485], [7.202, 8.529, 14.79], [5.796, 9.03, 21.979], [7.549, 3.451, 23.781], [5.796, 1.058, 21.784], [5.794, 7.548, 23.357], [2.244, 4.179, 17.876], [5.562, 2.611, 15.12], [9.211, 5.568, 17.805], [4.045, 4.888, 22.25], [2.294, 9.027, 21.976], [7.588, 5.43, 20.154], [9.296, 1.053, 21.785], [8.029, 9.353, 17.35], [7.543, 6.254, 23.721], [4.083, 4.782, 20.166], [2.426, 3.564, 19.633], [0.463, 4.622, 20.149], [6.466, 1.203, 17.756], [4.044, 3.449, 23.783], [7.799, 4.591, 16.849], [0.761, 9.84, 15.421], [6.012, 1.47, 19.619], [2.418, 0.684, 15.369], [1.735, 3.47, 15.357], [3.732, 10.102, 15.786], [4.634, 4.198, 12.694], [4.679, 3.602, 10.793], [6.176, 6.657, 14.348], [5.95, 4.596, 14.598], [4.014, 9.839, 17.526], [6.184, 2.571, 12.964], [7.524, 2.765, 15.827], [7.373, 8.962, 18.959], [7.771, 6.367, 15.799], [7.548, 2.544, 20.109], [8.346, 8.089, 16.057], [2.32, 2.192, 14.352], [5.216, 0.312, 15.089], [6.176, 9.739, 14.031], [7.18, 0.139, 13.047], [4.616, 8.204, 17.814], [9.38, 0.559, 18.773], [3.002, 9.832, 12.189]]}, "structure_after_r2SCAN": {"cell_angstrom": [10.5, 10.5, 29.0], "elements": "O Si O Si O O Si Si O Si O Si O O O O Si O O O O Si Si O O O Si O O O O O Si O O O O Si O O O O Si O O Si Si Si O O O Si O O Si O O O O O O Si Si O O O O O Si Si Si Si O Hf O O Hf O O O Hf Hf O O O Hf O Hf O Hf O O Hf O O O O Hf O O O O O Hf Hf O O Hf Hf O O Hf Hf O Hf O O Hf O O O O O O O O Hf O Hf O Hf O O O O O O Hf O O O Hf Hf Hf O O Al Zr O Zr O O O O Al O O Al Al O Al O Al O O", "tags": "001110000111110001010111100110010101011101101011111100110110000000000011112222222112121111212222121111112121222222222121111222211122121211112111111111111111111111111", "positions_angstrom": [[10.264, 2.8, 5.487], [2.263, 7.018, 7.032], [2.942, 7.914, 15.289], [7.156, 1.215, 12.235], [3.557, 7.241, 11.18], [3.798, 2.827, 8.276], [10.419, 5.594, 7.527], [8.931, 3.667, 5.996], [3.517, 6.931, 6.028], [2.857, 3.624, 16.448], [4.135, 0.985, 10.014], [3.688, 2.532, 9.849], [8.095, 4.158, 11.255], [1.49, 1.151, 13.163], [2.628, 7.058, 8.612], [5.298, 7.05, 7.852], [6.586, 6.3, 8.445], [0.815, 9.126, 13.475], [7.691, 7.498, 8.51], [8.776, 6.644, 10.713], [1.378, 5.684, 6.848], [1.513, -0.287, 12.475], [4.206, 8.597, 11.826], [9.25, 2.318, 9.916], [0.71, -0.028, 11.092], [4.754, 1.205, 6.335], [3.985, 2.627, 6.672], [6.672, 0.896, 10.698], [2.166, 2.842, 10.323], [5.816, 10.239, 8.306], [1.142, 0.468, 6.117], [5.187, 9.214, 10.685], [9.658, 3.0, 8.557], [3.777, 8.775, 20.16], [2.437, 2.69, 6.124], [2.848, 5.234, 16.07], [10.167, 6.987, 8.304], [7.552, 5.65, 11.125], [1.711, 5.465, 10.51], [5.122, 8.295, 13.151], [7.506, 3.908, 5.21], [1.174, 8.048, 10.472], [5.491, 0.092, 9.894], [3.308, 9.922, 7.427], [0.12, 3.689, 11.761], [5.055, 7.336, 6.265], [0.48, 9.412, 9.925], [9.043, 7.532, 9.362], [6.429, 5.744, 9.956], [8.646, 1.869, 12.332], [9.411, 9.04, 9.76], [3.633, 6.42, 15.332], [1.452, 8.335, 6.524], [1.031, 9.946, 8.524], [2.296, 6.928, 10.188], [6.831, 5.905, 12.557], [5.306, 8.948, 6.042], [2.59, 4.173, 12.57], [4.341, 5.76, 14.004], [5.923, 6.235, 5.4], [10.247, 4.506, 8.709], [1.723, 9.815, 7.102], [6.281, 4.722, 5.971], [6.855, 5.044, 7.46], [4.933, 3.802, 6.043], [8.547, 2.899, 7.379], [9.44, 5.187, 6.306], [0.447, 2.175, 7.972], [0.943, 2.064, 6.403], [4.836, 10.209, 7.0], [1.626, 4.039, 11.284], [9.217, 3.012, 11.37], [4.292, 2.81, 16.355], [9.612, 5.262, 19.548], [0.654, 5.316, 23.753], [0.649, 7.758, 23.814], [9.404, 1.37, 23.392], [2.4, 5.366, 21.794], [4.149, 5.315, 23.751], [2.401, 0.118, 21.81], [2.4, 6.612, 23.383], [2.421, 7.008, 20.128], [6.323, 4.155, 17.904], [9.4, 8.091, 22.001], [10.274, 7.678, 16.292], [5.903, 1.37, 23.392], [3.974, 1.138, 19.446], [5.832, 5.078, 19.529], [9.819, -0.17, 15.797], [2.627, -0.446, 19.089], [5.897, 5.37, 21.793], [5.005, 6.796, 16.217], [0.653, 3.953, 22.276], [2.401, 2.836, 21.995], [7.652, 7.758, 23.816], [0.651, 2.515, 23.81], [7.199, 9.356, 20.152], [9.401, 6.614, 23.384], [3.91, 2.291, 13.899], [9.126, 2.146, 17.979], [6.214, 7.012, 18.758], [1.491, 9.271, 17.568], [8.933, 7.201, 19.428], [9.647, 1.498, 19.749], [4.151, 9.205, 22.292], [1.124, 8.821, 20.066], [9.404, 5.366, 21.797], [8.439, 0.492, 17.058], [7.652, 9.206, 22.294], [5.902, 2.841, 21.997], [7.652, 0.073, 23.769], [2.402, 1.368, 23.392], [0.651, 9.205, 22.293], [9.405, 2.836, 21.993], [7.654, 3.952, 22.274], [0.654, 0.071, 23.769], [4.149, 7.756, 23.812], [10.356, 8.36, 18.361], [4.152, 0.07, 23.768], [3.823, 6.355, 18.928], [0.835, 6.478, 19.126], [1.293, 1.141, 19.486], [7.313, 8.058, 14.775], [5.902, 8.094, 22.005], [7.655, 2.515, 23.807], [5.902, 0.122, 21.81], [5.9, 6.612, 23.383], [2.43, 3.593, 18.005], [5.631, 2.035, 15.076], [9.235, 4.745, 17.777], [4.151, 3.952, 22.275], [2.4, 8.091, 22.001], [7.686, 4.56, 20.177], [9.402, 0.117, 21.811], [8.187, 8.61, 17.4], [7.649, 5.318, 23.747], [4.224, 3.926, 20.202], [2.561, 2.718, 19.662], [0.531, 3.699, 20.172], [6.604, 0.285, 17.879], [4.15, 2.513, 23.808], [7.795, 3.943, 16.668], [0.878, 9.23, 15.421], [6.15, 0.6, 19.71], [2.543, 0.08, 15.448], [1.761, 2.868, 15.57], [3.862, 9.481, 15.829], [4.497, 3.842, 12.746], [4.619, 3.455, 10.827], [6.384, 6.117, 14.464], [6.316, 4.103, 14.95], [4.119, 9.092, 17.559], [6.158, 2.266, 13.02], [7.516, 1.986, 15.926], [7.525, 8.135, 18.978], [7.949, 5.877, 15.835], [7.673, 1.673, 20.198], [8.514, 7.555, 15.997], [2.366, 1.648, 14.521], [5.306, -0.202, 15.139], [6.29, 9.292, 13.998], [7.214, -0.118, 13.103], [4.738, 7.468, 17.877], [9.538, -0.272, 18.815], [3.043, 9.662, 12.207]]}, "run_times": ["melt and quench of 2 cells with the learned potential PET-MAD, 64 runs (165 atoms): 2,112 to 6,407 s each on 4 vCPUs (AMD EPYC, Intel Xeon).", "r²SCAN relaxation, 128 runs (165 atoms): 99 to 1,020 s each on 16 vCPUs (AMD EPYC, Intel Xeon).", "HSE06 single point, 3 runs (165 atoms): 383 to 416 s each on 16 vCPUs (AMD EPYC)."]}